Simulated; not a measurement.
{"formula": "Na3TaSe3S", "space_group": "R3m", "property": "relaxed structure and formation energy", "method": {"name": "r²SCAN+rVV10", "program": "dft"}, "notes": ["A learned potential took the relaxation's first steps, and DFT finished it. No distortion of lower symmetry was looked for, except any that an order of spins or orbitals brings, so the crystal may be unstable against one.", "The values with spin–orbit coupling rest on a further run, with no atom moved. All the others leave it out.", "The hull is built from a list of measured and predicted phases of these elements, in the same method. Most of those were relaxed by a learned potential and then loosely by DFT, which in a few left the potential's cell as it was.", "In our tests the cohesive energies of 22 transition metals missed by 0.4 eV per atom on average, and a compound carries its elements' errors in proportion.", "The formation energy is relative to bcc Na, bcc Ta, trigonal Se and orthorhombic S₈.", "Our list of phases has no other structure of this formula, so none was compared.", "The gap in r²SCAN+rVV10 is typically 20 to 30% too narrow, by our tests."], "values": {"formation_energy_eV_per_atom": -1.104, "energy_above_hull_meV_per_atom": 103, "cohesive_energy_eV_per_atom": 3.97, "band_gap_eV": 3.11, "gap_is_direct": false, "least_direct_gap_eV": 3.27, "density_g_per_cm3": 2.51, "volume_Å3_per_atom": 42.85, "magnetic_order": "none", "formation_energy_with_spin_orbit_eV_per_atom": -1.103, "band_gap_with_spin_orbit_eV": 3.05, "least_direct_gap_with_spin_orbit_eV": 3.21, "dimensions_of_bonding": 3, "is_polar": true, "nearest_neighbours_Å": {"Ta–S": 2.27, "Ta–Se": 2.41, "Na–S": 2.79}, "neighbours": {"Na": "1 S at 2.79 Å and 3 Se (2 at 2.91 and 1 at 2.92 Å) [NaSSe₃, with angles of 84, 85, 123 and 124°]", "Ta": "1 S at 2.27 Å and 3 Se at 2.41 Å [TaSSe₃ tetrahedron]", "Se": "1 Ta at 2.41 Å and 3 Na (2 at 2.91 and 1 at 2.92 Å)", "S": "1 Ta at 2.27 Å and 3 Na at 2.79 Å"}, "shortest_distances_of_other_pairs_Å": {"Na–Ta": 3.48}, "lowest_mixture_of_other_formulas": [{"formula": "Na3TaSe4", "space_group": "Fdd2", "share_of_atoms": 0.75, "formation_energy_eV_per_atom": -1.162, "structure_is_by_analogy": true}, {"formula": "Na3TaS4", "space_group": "Fdd2", "share_of_atoms": 0.25, "formation_energy_eV_per_atom": -1.339, "structure_is_from": "the Materials Project"}], "energy_above_that_mixture_meV_per_atom": 103}, "structure": {"cell": {"a": 9.745, "c": 12.502}, "sites": [["Na", "9b", 0.1649, 0.8351, 0], ["Ta", "3a", 0, 0, 0.1671], ["Se", "9b", 0.1349, 0.8651, 0.23], ["S", "3a", 0, 0, 0.9855]], "relaxed_in": "r²SCAN+rVV10", "before_relaxation": {"source": "a calculated one from the Open Quantum Materials Database", "space_group": "R3m", "cell": {"a": 9.898, "c": 12.312}, "sites": [["Na", "9b", 0.1636, 0.8364, 0], ["Ta", "3a", 0, 0, 0.169], ["Se", "9b", 0.134, 0.866, 0.2339], ["S", "3a", 0, 0, 0.9831]]}}, "notes_on_the_results": {"notes": ["Through its 3 Se and 1 S, Na shares edges with 2 Ta, and corners with 8 Na (Na–S/Se–Na 116 to 120°). Through its 3 Se and 1 S, Ta shares edges with 6 Na.", "The relaxed crystal is itself among the listed phases, one from OQMD.", "No moments survive from a start with parallel spins.", "The band gap is indirect, from the zone-boundary point k = (0, 0, 1.5) to Γ. The least direct gap lies at Γ. Here k is in the reciprocal axes of the conventional cell."], "on_the_method": {"known_error": "On compounds with a large volume per atom in our tests, it missed measured formation enthalpies by 0.06 eV per atom and volumes by 1.7% on average. Its competing phases and elements may have used any of our builds. Put on one zero, their energies agreed within 0.13 meV per atom in nine of ten, but about one magnetic run in fifty ended in another state."}}, "run_times": {"relaxation_and_ground_state": ["The learned potential PET-MAD, first guess at the structure, which DFT may not use (8 atoms): 8 s on 4 vCPUs (AMD EPYC).", "r²SCAN+rVV10 single point, 2 runs (8 atoms): 5 s (3×3×3 k-mesh) and 9 s (32 k-points, spin-polarised) on 4 vCPUs (AMD EPYC).", "r²SCAN+rVV10 relaxation (8 atoms, 32 k-points, 7 steps): 15 s on 4 vCPUs (AMD EPYC).", "r²SCAN+rVV10 relaxation (8 atoms, 112 k-points, 2 steps): 8 s on 16 vCPUs (Intel Xeon).", "r²SCAN+rVV10 single point with band energies, 2 runs (8 atoms, 32 k-points): 14 s (bands at 29 k-points) and 15 s (bands at 43 k-points) on 4 vCPUs (AMD EPYC).", "r²SCAN+rVV10+SOC single point with band energies (8 atoms, 3×3×3 k-mesh, bands at 8 k-points): 7 s on 16 vCPUs (Intel Xeon).", "Together these used 8.4 vCPU-minutes."]}}